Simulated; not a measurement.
{"formula": "BaCaCoO4", "space_group": "P2_1/m", "property": "lattice thermal conductivity", "of": {"temperature_K": 300}, "method": {"name": "harmonic phonons by finite displacements in r²SCAN+U", "program": "Our DFT code for the forces and phonopy 4.13 for the interpolation, with our own scripts for the force constants and sums", "known_error": "In our tests of r²SCAN, 11 of 136 crystals with a measured structure had an imaginary mode, and in 7 crystals whose lowest mode was at 20i to 73i cm⁻¹, VASP's lay within 9 cm⁻¹ of it."}, "notes": ["Its magnetic state has less symmetry than its space group, as has any distortion that comes with it, which can split modes, and where it makes two kinds of one named point, the softer is listed.", "The remaining notes are on the crystal's structure and ground state.", "In our tests on oxides, the gap in r²SCAN with a U missed measured ones by 0.5 eV on average, and was about as often too wide as too narrow.", "r²SCAN+U can choose the wrong magnetic order, or give one to a crystal that really has none."], "caution": "Some of these results are doubtful; see the notes after them.", "structure": {"cell": {"a": 5.673, "b": 5.771, "c": 7.158, "beta": 108.22}, "sites": [["Ba", "2e", 0.2196, 0.25, 0.4317], ["Ca", "2e", 0.3014, 0.25, 0.9589], ["Co", "2e", 0.7483, 0.25, 0.8246], ["O", "2e", 0.9388, 0.25, 0.6661], ["O", "2e", 0.9458, 0.25, 0.0687], ["O", "4f", 0.4675, 0.5115, 0.219]], "relaxed_in": "r²SCAN+U (U = 2.3 eV on Co)", "starting_structure": "a calculated one from the Alexandria database"}, "values": {"conductivity_W_per_m_K": null}, "ground_state": {"method": "r²SCAN+U", "program": "our DFT code", "energy_above_hull_meV_per_atom": 99, "magnetic_order": "antiferromagnetic"}, "notes_on_the_results": {"notes": ["No conductivity was calculated, since the Boltzmann equation needs every phonon to be real.", "There are imaginary modes at 4 of the 8 wavevectors that were calculated. The lowest calculated mode is 41i cm⁻¹ at Γ. It has 64% of its kinetic energy on O and 34% on Ca, and moves the atoms mostly along b. O moves furthest. So the crystal would distort at 0 K, unless zero-point motion prevents it. Heat can make such a structure stable, which harmonic phonons can't show."]}, "run_times": {"this_property": ["Our DFT code, r²SCAN+U single point, 190 runs (spin-polarised): from 28 s (28 atoms, 64 k-points) to 3.5 min (56 atoms, 32 k-points) on 16 vCPUs, summing to 4.4 h.", "Our DFT code, PBEsol+U single point, 2 runs (28 atoms, spin-polarised): 11 s (24 k-points) and 21 s (96 k-points) on 16 vCPUs (AMD EPYC).", "Our DFT code, PBEsol+U relaxation (28 atoms, 24 k-points, spin-polarised, 8 steps): 21 s on 16 vCPUs (AMD EPYC).", "Our DFT code, PBEsol+U single point with band energies, 2 runs (28 atoms, 96 k-points, spin-polarised): 37 s (bands at 104 k-points) and 47 s (bands at 46 k-points) on 16 vCPUs (AMD EPYC).", "Our DFT code, PBEsol+U DFPT permittivity and Born charges with their ground state (28 atoms, 60 k-points, further k-points of its own for the field's response, spin-polarised): 94 s on 16 vCPUs (AMD EPYC).", "phonopy, phonon spectrum and thermal properties from given force constants (14 atoms): 18 s on 4 vCPUs (Intel Xeon).", "phonopy, phonon density of states from given force constants (14 atoms): 7 s on 4 vCPUs (Intel Xeon).", "Together these used 71 vCPU-hours."]}}